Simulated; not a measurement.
{"formula": "Rb2PuHCl6", "space_group": "P-1", "property": "Bader charges", "method": {"name": "r²SCAN+U (U = 1 eV on Pu), with Bader's analysis of the density", "program": "our DFT code", "known_error": "In our tests on over 100 crystals, our DFT code's and VASP's mean charges of an element differed by 0.01 e in the median, and by about 0.3 e at most, in perchlorates, where our DFT code's match a calculation with all the electrons."}, "notes": ["Sites are numbered by element in the order of the structure's list, and are given only where an element's atoms differ by 0.05 e or more.", "A Bader charge is not an oxidation state: in a salt it's usually smaller, and in an alloy it also counts how the atoms share the space.", "Our own script averages the atoms' charges, and gives any maximum of the density on a bond between two like atoms of a non-metal or metalloid to those atoms.", "The values leave out spin–orbit coupling.", "The remaining notes are on the crystal's structure and ground state.", "With spin–orbit coupling a gap in r²SCAN+U is usually too narrow, so it needn't be nearer the real one than the gap without.", "r²SCAN+U can choose the wrong magnetic order, or give one to a crystal that really has none."], "caution": "The crystal's structure or ground state is in some doubt; see the notes after the results.", "structure": {"cell": {"a": 6.23, "b": 7.872, "c": 7.832, "alpha": 114.28, "beta": 100.47, "gamma": 109.11}, "sites": [["Rb", "2i", 0.4455, 0.2823, 0.6871], ["Pu", "1a", 0, 0, 0], ["H", "1g", 0, 0.5, 0.5], ["Cl", "2i", 0.1164, 0.3762, 0.3707], ["Cl", "2i", 0.1033, 0.8541, 0.248], ["Cl", "2i", 0.4686, 0.2361, 0.0821]], "relaxed_in": "r²SCAN+U (U = 1 eV on Pu)", "starting_structure": "a calculated one from the Alexandria database"}, "values": {"mean_charges_e": {"Rb": 0.88, "Pu": 2.07, "H": 0.44, "Cl": -0.71}, "charges_of_unlike_sites_e": {"Cl1": -0.62, "Cl2": -0.77, "Cl3": -0.75}, "mean_basin_volumes_Å3": {"Rb": 28.5, "Pu": 21.2, "H": 2.8, "Cl": 35.5}}, "ground_state": {"method": "r²SCAN+U", "program": "our DFT code", "energy_above_hull_meV_per_atom": 81, "magnetic_order": "ferromagnetic", "kind_of_order_is_decided_in_this_method": false}, "notes_on_the_results": {"notes": ["The basins leave out 5% of the cell, where the density is under 0.001 electrons per bohr³.", "The remaining notes are on the crystal's structure and ground state.", "The ground state's moments on plutonium are the spins alone, without the orbital moments that spin–orbit coupling brings. The real moments on plutonium, and their order, may be quite different, or they may vanish.", "The magnetic order is undecided, since the lowest states are too close to rank with confidence."]}, "run_times": {"this_property": ["Our DFT code, r²SCAN+U single point with Bader charges (10 atoms, 160 k-points, spin-polarised): 83 s on 16 vCPUs (Intel Xeon)."]}}